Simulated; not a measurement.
{"title": "CH₂F₂ breaking the Si–O back bond of (*O)₃SiF, on amorphous SiO₂ with 4.1 OH per nm², at site 1", "sort": "cleavage of a back bond", "process": "chemical etching, by neutral molecules or atoms in a vacuum, with no ions, light or solvent", "equation": "(*O)₃SiF + CH₂F₂(g) → (*O)₂SiF₂ + *OCH₂F", "notation": "A star marks an atom that is bound to the rest of the solid, a dot a dangling bond, and (g) one molecule or atom in the gas.", "surface": "amorphous SiO₂ with 4.1 OH per nm². On the reacting Si atom, F took the place of OH. The values are those of this slab's site 1 alone, and a glass's other sites can differ widely, even with the same formula.", "molecules": ["CH₂F₂, difluoromethane"], "series": [{"series": "A molecule breaks one of a surface atom's bonds (the proton's relay: none; the surface: amorphous SiO₂ with 4.1 OH per nm²; the site: 1; the bond: to *O (a back bond); the atom's end groups: F; the atom's bonds to the solid: 3)", "what_changes": "the etchant", "here": "CH₂F₂"}, {"series": "A molecule breaks one of a surface atom's bonds (the etchant: CH₂F₂; the proton's relay: none; the atom's end groups: F; the atom's bonds to the solid: 3; the kind of bond: one to the solid)", "what_changes": "the surface and its site", "here": "amorphous SiO₂ with 4.1 OH per nm²; site 1; (*O)₃SiF; bond to *O (a back bond)"}, {"series": "A molecule breaks one of a surface atom's bonds (the etchant: CH₂F₂; the proton's relay: none; the surface: amorphous SiO₂ with 4.1 OH per nm²; the site: 1; the atom's end groups at first: F; the kind of bond: one to the solid; the earlier steps' gas: HF)", "what_changes": "the number of earlier steps on that atom", "here": "0, (*O)₃SiF, bond to *O (a back bond)"}], "method": {"slab": "The slab was cut from a glass that the learned potential PET-MAD-S 1.6 quenched from the melt, and that r²SCAN+rVV10 relaxed to zero stress. Its lower part is held, and the cut bonds there are capped with H or OH. That potential chose which silanols to condense, and annealed the top, and r²SCAN+rVV10 then chose among several forms. For this record DFT relaxed all but the 34 held atoms of the slab's 100 (Si₂₉H₁₁O₅₉F), in a periodic cell of 12.05 by 12.04 Å at 91° (1.45 nm²) that is 25 Å high. The cell's sides and the held atoms' places were set beforehand, with our DFT code, another plane-wave PAW code.", "dft": "Plane-wave PAW DFT in VASP 6.6.1, with a cutoff of 500 eV, the Γ point alone, Gaussian smearing of 0.01 eV and a dipole correction. Each gas is one molecule in a box, at the same cutoff. The PAW datasets are VASP's C_GW_new, F_GW_new, H_GW, O_GW_new and Si, whose projectors are applied in real space on slabs. Structures were converged on r²SCAN+rVV10's own forces, to 0.03 eV/Å unless a doubt says otherwise, by our optimiser, in which a learned potential only chooses the next point. Each energy is then a single point from a fresh start, with its total moment held at a whole number. Where a closed shell on a slab had orbitals that polarise easily, or a narrow gap, a start with opposed moments was tried too, and a triplet if that won, if the gap was narrow or, in r²SCAN+rVV10, if one atom had filled and empty levels close together. A molecule with a small gap was tried at other total moments. Other methods began from r²SCAN+rVV10's moments, and on a slab kept an open shell's total. The lowest state is given, and that search can miss a lower one. The values in HSE06-D3(BJ), rev-vdW-DF2 and RPBE are such single points on r²SCAN+rVV10's structures, and not those methods' own minima or saddles. RPBE has no dispersion term, so can put a state that dispersion binds, as it does a large adsorbed molecule, far too high. Short launches in RPBE start each run, seed its spins, and print the charges of r²SCAN+rVV10's orbitals, which they then hold still. Their energies and forces, of which VASP can warn, aren't used. HSE06's exact exchange is on VASP's coarser grid (PRECFOCK = Fast), which by an estimate puts about 1% of such cases off by 0.02 to 0.05 eV, or over 10% of a small value.", "search": "Paths were searched with the potential PET-MAD (PET-MAD-S 1.6, learned from r²SCAN without spin), with D3(BJ) added. From 3 choices of reacting atoms it relaxed 179 poses with the bonds half made, tried to climb from 26 of them to saddles, and drove the bonds from 16 other starts, and found 24 paths, repeats included. 6 of the lowest paths were then tried in DFT. The record gives one that runs downhill from the gas if there is one, and otherwise the lowest, preferring those without side reactions. Each saddle has a negative curvature in DFT, and was followed down on both sides. A lower path, or another reaction altogether, may exist. Any barrier between the gas and the path's start wasn't searched for in DFT. Beside those counts, a second search from 40 new starts, with another learned potential, offered DFT no further path. The lowest product was also sought by a second search, from new starts.", "clusters": "A value “on a cluster” is the slab's in HSE06-D3(BJ), plus the named method's less HSE06-D3(BJ)'s on CH7F3O3Si2, which is cut from each structure around the reacting atoms, with H on its 5 cut bonds. A gas is its own cluster. Those runs are PySCF's, all-electron and scalar-relativistic (X2C), with density fitting and no counterpoise correction. The functionals are in x2c-TZVPPall with added diffuse functions, and the VV10 and rVV10 terms are evaluated on densities that were converged without them. CCSD(T) is on restricted Hartree–Fock orbitals in x2c-TZVPPall, with a frozen core, and without the empty natural orbitals that MP2 and HSE06 hardly fill. MP2 adds those orbitals and the step to x2c-QZVPPall with diffuse functions, without extrapolating. Whatever the cluster leaves out, such as most of a molecule's binding by dispersion, stays the hybrid's. As a test of the cut, the change from r²SCAN+rVV10 to HSE06-D3(BJ) in the barrier differs by 0.05 eV between cluster and slab, or 2% of that value. In six steps of deposition, ωB97M-V's values on a cluster lay a mean 0.07 eV (6%) from its values on the whole slab in our DFT code, mostly binding more, and 0.19 eV (25%) for one adsorption.", "zero_point_terms": "They are harmonic, from the vibrations of 11 atoms at and around the reacting bonds, with all the others held. DFT's are from central differences of 0.03 Å, which soften the turning of an X–H, so that a free H₂'s or HF's reads up to about 200i cm⁻¹. "}, "known_errors": ["Where 17 saddles from the same search were set against experiments, mostly for small molecules on silicon and metals, r²SCAN+rVV10's energy from the gas was off by 0.38 eV on average (70% of their mean size), and too low in 16. Against seven measured activation energies of eliminations from silanes, halodisilanes and germanes in the gas, r²SCAN+rVV10 with zero-point terms was off by 0.18 eV on average (8%), and missed our mark on the changes between like reactions (0.28 eV off, or about 100% of their mean size). On those molecules ωB97M-V (7%) and CCSD(T) (5%) met our marks. The highest step of one atom's removal didn't predict the measured activation energies of eight whole etches of Si and SiO₂, and missed our mark. Three of those, all by halogens or their atoms, had a stage for which no path to a stable product was found, and the other five were off by 0.8 eV on average (about 80%). These checks, and any counts of repeated searches, are from calculations in our DFT code, another code. The quickest 26 of 28 steps that were searched afresh in both codes had the same sort of outcome, though in one a search found only a part of the path. Their r²SCAN+rVV10 barriers and other energies differed by a mean 0.018 eV (under 2%), and by at most 0.05 eV but for two reaction energies (0.13 and 0.28 eV), whose searches probably found different products. The other 2 weren't compared.", "In a random 44 steps with a whole barrier, a harder search from another seed moved that by a mean 0.04 eV (3%), and lowered no highest saddle by over 0.05 eV, but in two it found only a barrier 0.3 or 0.5 eV (5 or 48%) higher. Of eight with a partial or stray path, it lowered one by 1.05 eV (75% of those barriers' mean). Of 11 with no barrier, it gave a saddle in one. ", "Energies are electronic ones, extrapolated to no smearing, with no zero-point, thermal or entropy terms and no spin–orbit coupling. They hold for this slab and coverage, and the slab's size wasn't varied for this case."], "doubts": ["This is one patch of 1.5 nm² of one glass, whose sites differ from each other and from other patches'. It has strained small rings, and hollows about 5 Å deep.", "Some of these results are doubtful; see the notes after them."], "reacting_bonds": {"mechanism_searched": "The reacting Si atom gains F, and the O atom from which it parts gains CH₂F.", "site_and_mechanism": "directly", "bonds_to_form": ["Si74–F104", "O63–C101"], "bonds_to_break": ["F104–C101", "Si74–O63"]}, "outcome": "One saddle was found on the path.", "values": [{"quantity": "barrier", "definition": "The energy of the saddle less that of the path's start.", "eV": {"r²SCAN+rVV10": 2.52, "CCSD(T) on a cluster": 2.84, "HSE06-D3(BJ)": 2.79, "rev-vdW-DF2": 2.39, "RPBE": 2.8, "ωB97M-V on a cluster": 2.71}, "agreement": "The slab's 3 methods with dispersion span 0.40 eV, or 16% of r²SCAN+rVV10's value.", "zero_point_term_to_add_eV": {"r²SCAN+rVV10": -0.07}}, {"quantity": "saddle's energy from the gas", "definition": "The energy of the saddle less that of the reactants apart. It's negative where the saddle lies below the gas's level.", "eV": {"r²SCAN+rVV10": 2.1, "CCSD(T) on a cluster": 2.47, "HSE06-D3(BJ)": 2.43, "rev-vdW-DF2": 2.03, "RPBE": 2.89, "ωB97M-V on a cluster": 2.35}, "agreement": "The slab's 3 methods with dispersion agree on the sign, and span 0.40 eV, or 19% of r²SCAN+rVV10's value. RPBE, without dispersion, has the same sign as r²SCAN+rVV10.", "zero_point_term_to_add_eV": {"r²SCAN+rVV10": -0.05}}, {"quantity": "reverse barrier", "definition": "The energy of the saddle less that of the path's end.", "eV": {"r²SCAN+rVV10": 3.47, "CCSD(T) on a cluster": 3.79, "HSE06-D3(BJ)": 3.73, "rev-vdW-DF2": 3.32, "RPBE": 3.78, "ωB97M-V on a cluster": 3.64}, "agreement": "The slab's 3 methods with dispersion span 0.41 eV, or 12% of r²SCAN+rVV10's value.", "zero_point_term_to_add_eV": {"r²SCAN+rVV10": -0.07}}, {"quantity": "largest rise", "definition": "Each method's own largest rise from one state to a later one, between the reactants and the products, among the states that it calculated. In r²SCAN+rVV10 it's from the path's start to the saddle.", "eV": {"r²SCAN+rVV10": 2.52, "CCSD(T) on a cluster": 2.84, "HSE06-D3(BJ)": 2.79, "rev-vdW-DF2": 2.39, "RPBE": 2.89, "ωB97M-V on a cluster": 2.71}, "agreement": "The slab's 3 methods with dispersion span 0.40 eV, or 16% of r²SCAN+rVV10's value.", "zero_point_term_to_add_eV": {"r²SCAN+rVV10": -0.07}}, {"quantity": "adsorption energy", "definition": "The energy of the path's start less that of the reactants apart. It's negative where the gas binds, before it reacts. Only places near the reacting sites were searched.", "eV": {"r²SCAN+rVV10": -0.42, "CCSD(T) on a cluster": -0.37, "HSE06-D3(BJ)": -0.36, "rev-vdW-DF2": -0.36, "RPBE": 0.09, "ωB97M-V on a cluster": -0.37}, "agreement": "The slab's 3 methods with dispersion agree on the sign, and span 0.06 eV, or 14% of r²SCAN+rVV10's value. RPBE, without dispersion, has the opposite sign to r²SCAN+rVV10.", "zero_point_term_to_add_eV": {"r²SCAN+rVV10": 0.03}}, {"quantity": "reaction energy", "definition": "The energy of the path's end less that of the reactants apart. It's negative where the step releases energy. The product is the minimum in which this path ends, and may not be the lowest.", "eV": {"r²SCAN+rVV10": -1.37, "CCSD(T) on a cluster": -1.32, "HSE06-D3(BJ)": -1.31, "rev-vdW-DF2": -1.29, "RPBE": -0.9, "ωB97M-V on a cluster": -1.29}, "agreement": "The slab's 3 methods with dispersion agree on the sign, and span 0.08 eV, or 6% of r²SCAN+rVV10's value. RPBE, without dispersion, has the same sign as r²SCAN+rVV10.", "zero_point_term_to_add_eV": {"r²SCAN+rVV10": 0.02}}, {"quantity": "reaction energy to the lowest product found", "definition": "The same equation's energy, to the lowest product of a separate search over sites and conformers, which a learned potential proposed and DFT relaxed. No path to that product was calculated. This case's series take this value. Its route or site: directly. In it O63 is bonded to C101 and Si48; Si74 is bonded to F100, F104, O78 and O77; C101 is bonded to H103, H102, O63 and F105; F104 is bonded to Si74.", "eV": {"r²SCAN+rVV10": -1.52, "HSE06-D3(BJ)": -1.43, "rev-vdW-DF2": -1.44, "RPBE": -1.0}, "agreement": "The slab's 3 methods with dispersion agree on the sign, and span 0.09 eV, or 6% of r²SCAN+rVV10's value. RPBE, without dispersion, has the same sign as r²SCAN+rVV10."}], "rate_constants": {"about": "log₁₀ of rates in s⁻¹ over one saddle at one site, by harmonic transition-state theory. Each takes its method's energies, and r²SCAN+rVV10's quantum vibrations of the atoms that the zero-point terms cover, with those under 50 cm⁻¹ raised to that. The spread is that of the methods with dispersion. It isn't the whole error, since tunnelling, other paths, anharmonic motion and the other atoms' entropy are left out. None is given where a barrier is too low for the theory, or from a molecule that the method binds by under 3kT. They haven't been checked against measurements, and aren't rates of growth or etching.", "tables": [{"of": "From the gas over the saddle. It's for a free site and an ideal gas at 1 Torr, and holds while adsorbed molecules mostly desorb again. None is given where they would mostly fill the site.", "rates": [{"celsius": 25, "log10_per_second": {"r²SCAN+rVV10": -33.6, "CCSD(T) on a cluster": -39.9, "HSE06-D3(BJ)": -39.2, "rev-vdW-DF2": -32.4, "RPBE": -46.9, "ωB97M-V on a cluster": -37.8}, "spread_in_decades": 7.5}, {"celsius": 250, "log10_per_second": {"r²SCAN+rVV10": -18.3, "CCSD(T) on a cluster": -21.9, "HSE06-D3(BJ)": -21.5, "rev-vdW-DF2": -17.6, "RPBE": -25.9, "ωB97M-V on a cluster": -20.7}, "spread_in_decades": 4.3}, {"celsius": 600, "log10_per_second": {"r²SCAN+rVV10": -9.9, "CCSD(T) on a cluster": -12.1, "HSE06-D3(BJ)": -11.8, "rev-vdW-DF2": -9.5, "RPBE": -14.5, "ωB97M-V on a cluster": -11.4}, "spread_in_decades": 2.6}]}, {"of": "From the path's start over the saddle. The molecule can desorb instead, so this doesn't rank gases by how readily they react.", "rates": [{"celsius": 25, "log10_per_second": {"r²SCAN+rVV10": -29.6, "CCSD(T) on a cluster": -35.0, "HSE06-D3(BJ)": -34.1, "rev-vdW-DF2": -27.4, "RPBE": null, "ωB97M-V on a cluster": -32.8}, "spread_in_decades": 7.6}, {"celsius": 250, "log10_per_second": {"r²SCAN+rVV10": -11.7, "CCSD(T) on a cluster": -14.8, "HSE06-D3(BJ)": -14.3, "rev-vdW-DF2": -10.4, "RPBE": null, "ωB97M-V on a cluster": -13.6}, "spread_in_decades": 4.4}, {"celsius": 600, "log10_per_second": {"r²SCAN+rVV10": -2.1, "CCSD(T) on a cluster": -4.0, "HSE06-D3(BJ)": -3.7, "rev-vdW-DF2": -1.4, "RPBE": null, "ωB97M-V on a cluster": -3.3}, "spread_in_decades": 2.6}]}, {"of": "Backwards from the path's end over the saddle.", "rates": [{"celsius": 25, "log10_per_second": {"r²SCAN+rVV10": -45.6, "CCSD(T) on a cluster": -51.0, "HSE06-D3(BJ)": -50.0, "rev-vdW-DF2": -43.0, "RPBE": -50.9, "ωB97M-V on a cluster": -48.4}, "spread_in_decades": 8.0}, {"celsius": 250, "log10_per_second": {"r²SCAN+rVV10": -20.8, "CCSD(T) on a cluster": -23.9, "HSE06-D3(BJ)": -23.3, "rev-vdW-DF2": -19.3, "RPBE": -23.8, "ωB97M-V on a cluster": -22.4}, "spread_in_decades": 4.6}, {"celsius": 600, "log10_per_second": {"r²SCAN+rVV10": -7.5, "CCSD(T) on a cluster": -9.4, "HSE06-D3(BJ)": -9.1, "rev-vdW-DF2": -6.7, "RPBE": -9.3, "ωB97M-V on a cluster": -8.5}, "spread_in_decades": 2.7}]}]}, "states": {"about": "All of these are r²SCAN+rVV10's, unless a key names another method. An atom's number is its place in the cell, and a bonded neighbour is any atom within about 1.3 times the sum of the covalent radii, which at a saddle can be a mere contact. Energies count from the surface before the step, with any arriving gas far away. An imaginary wavenumber is from DFT's curvature along a direction that the optimiser's model gave, so its size is roughly a lower limit. Stiff vibrations are the harmonic ones above 1300 cm⁻¹, of the atoms around the reacting bonds alone. A slab's gap and edges are those of the whole thin slab at its k-points, surface states and underside included, so they aren't the material's own. Where a molecule has no bound empty level, its LUMO is a state of its box. The dipole is the whole cell's, and is positive where its positive end is on top. Bader's charges are from VASP's smooth valence density, in basins that critic2 found, and in tests lay up to 0.23 e from those of our DFT code (about 6% of Si's, and 10% of H's). ", "in_order": [{"state": "the surface before the step", "is": "a minimum", "lengths_Å": {"Si74–O63": 1.63}, "bonded_neighbours_Å": {"O63": "Si74 1.63, Si48 1.63", "Si74": "F100 1.58, O77 1.60, O78 1.61, O63 1.63"}, "bader_charges_e": {"O63": -1.62, "Si74": 3.26}, "gap_eV": {"r²SCAN+rVV10": 6.21, "HSE06-D3(BJ)": 7.35}, "band_edges_from_the_vacuum_eV": {"r²SCAN+rVV10": {"highest_filled": -8.31, "lowest_empty": -2.09}, "HSE06-D3(BJ)": {"highest_filled": -9.27, "lowest_empty": -1.92}}, "dipole_e_Å": -0.65, "angles_deg": {"Si74–O63–Si48": 125}}, {"state": "the arriving gas", "is": "a molecule of CH₂F₂", "lengths_Å": {"F104–C101": 1.36}, "stiff_vibrations_per_cm": [1437, 1518, 3028, 3103], "bonded_neighbours_Å": {"C101": "H102 1.09, H103 1.09, F104 1.36, F105 1.36", "F104": "C101 1.36"}, "bader_charges_e": {"C101": 1.16, "F104": -0.67}, "homo_lumo_gap_eV": {"r²SCAN+rVV10": 8.4, "HSE06-D3(BJ)": 9.16}}, {"state": "the path's start", "is": "a minimum", "energy_eV": -0.42, "lengths_Å": {"Si74–F104": 3.53, "O63–C101": 4.15, "F104–C101": 1.38, "Si74–O63": 1.63}, "stiff_vibrations_per_cm": [1429, 1515, 3047, 3133], "bonded_neighbours_Å": {"O63": "Si48 1.63, Si74 1.63", "Si74": "F100 1.58, O77 1.60, O78 1.62, O63 1.63", "C101": "H103 1.09, H102 1.09, F105 1.36, F104 1.38", "F104": "C101 1.38"}, "bader_charges_e": {"O63": -1.61, "Si74": 3.26, "C101": 1.15, "F104": -0.68, "sum over the atoms from the gas": -0.01}, "gap_eV": {"r²SCAN+rVV10": 6.22, "HSE06-D3(BJ)": 7.37}, "dipole_e_Å": -0.71}, {"state": "the saddle", "is": "a saddle", "energy_eV": 2.1, "lengths_Å": {"Si74–F104": 1.71, "O63–C101": 2.3, "F104–C101": 2.4, "Si74–O63": 1.73}, "angles_deg": {"C101–F104–Si74": 105, "O63–Si74–F104": 83, "F104–C101–O63": 58, "Si74–O63–C101": 110}, "imaginary_wavenumber_per_cm": 239, "stiff_vibrations_per_cm": [1366, 1507, 3059, 3257], "bonded_neighbours_Å": {"O63": "Si48 1.63, Si74 1.73", "Si74": "F100 1.63, F104 1.71, O77 1.64, O63 1.73, O78 1.73", "C101": "H102 1.09, H103 1.09, F105 1.26", "F104": "Si74 1.71"}, "bader_charges_e": {"O63": -1.53, "Si74": 3.28, "C101": 0.82, "F104": -0.82, "sum over the atoms from the gas": -0.08}, "gap_eV": {"r²SCAN+rVV10": 2.06, "HSE06-D3(BJ)": 3.34}, "dipole_e_Å": -0.92}, {"state": "the path's end", "is": "a minimum", "energy_eV": -1.37, "lengths_Å": {"Si74–F104": 1.58, "O63–C101": 1.39, "F104–C101": 4.08, "Si74–O63": 3.91}, "stiff_vibrations_per_cm": [1437, 1521, 3000, 3066], "bonded_neighbours_Å": {"O63": "C101 1.39, Si48 1.61", "Si74": "F100 1.57, F104 1.58, O78 1.60, O77 1.61", "C101": "H103 1.10, H102 1.10, F105 1.37, O63 1.39", "F104": "Si74 1.58"}, "bader_charges_e": {"O63": -1.41, "Si74": 3.27, "C101": 1.12, "F104": -0.84, "sum over the atoms from the gas": -0.23}, "gap_eV": {"r²SCAN+rVV10": 6.05, "HSE06-D3(BJ)": 7.18}, "dipole_e_Å": -0.86}]}, "structures": {"about": "Positions in Å of the reacting groups and the atoms that hold them, with the vacuum along +z. The minima and saddles are r²SCAN+rVV10's. The slab is periodic in its plane, so two bonded atoms may be printed a cell apart.", "the path's start": "Si48 7.62 2.44 12.01; O63 7.18 2.78 13.54; Si74 7.43 1.81 14.83; O77 6.27 0.71 14.92; O78 8.82 1.00 14.90; F100 7.31 2.71 16.12; C101 4.41 5.55 14.91; H102 4.36 5.71 13.82; H103 4.53 6.47 15.48; F104 5.48 4.73 15.17; F105 3.29 4.90 15.31", "the saddle": "Si48 7.67 2.44 11.93; O63 7.10 2.73 13.43; Si74 7.34 1.94 14.95; O77 6.20 0.78 15.15; O78 8.51 0.79 14.40; F100 8.36 2.41 16.13; C101 5.28 4.12 13.56; H102 4.89 3.27 12.99; H103 6.09 4.78 13.26; F104 6.30 3.18 15.52; F105 4.53 4.53 14.48", "the path's end": "Si48 7.53 2.55 11.97; O63 6.78 3.19 13.26; Si74 8.01 0.76 16.06; O77 6.87 0.39 14.99; O78 9.47 0.29 15.60; F100 7.70 0.13 17.46; C101 5.57 3.87 13.34; H102 4.74 3.17 13.46; H103 5.42 4.55 12.50; F104 7.99 2.33 16.25; F105 5.63 4.63 14.49"}, "notes_on_the_results": {"doubts": ["The search met a form of the surface 0.25 eV below the one that it began from, and energies count from the lower. A state that doesn't share that form may be too high by about as much.", "Another proposed path, which might be lower, came to nothing in DFT. The path has a hump, at which no saddle was found."]}, "run_times": ["search for the lowest product with the learned potential PET-MAD and D3(BJ) (105 atoms): 722 s on 16 vCPUs (AMD EPYC).", "search for the step's paths with the learned potential PET-MAD and D3(BJ) (105 atoms): 5,652 s on 16 vCPUs (AMD EPYC).", "starts for a second search with the learned potential PET-MAD and D3(BJ) (105 atoms): 682 s on 8 vCPUs (AMD EPYC).", "searches for saddles and their ends with a learned potential, and not DFT (105 atoms): 203 s on one shared H100.", "first guesses at the step's saddles with the learned potential PET-MAD and D3(BJ) (105 atoms): 589 s on 16 vCPUs (AMD EPYC).", "relaxations with a learned potential, and not DFT (105 atoms): 72 s on one shared H100.", "checks of the proposed structures with the learned potential PET-MAD and D3(BJ) (105 atoms): 24 s on 8 vCPUs (AMD EPYC).", "single points of a molecule or a capped cluster in HSE06-D3(BJ), ωB97M-V, r²SCAN+rVV10, in a triple-zeta basis, in PySCF, 5 runs (5 to 16 atoms): 31 to 263 s each on 8 vCPUs (AMD EPYC).", "CCSD(T) of a molecule or a capped cluster in a triple-zeta basis, with MP2 in a quadruple-zeta one, in PySCF, 2 runs (5 to 11 atoms): 20 to 147 s each on 8 vCPUs (AMD EPYC).", "CCSD(T) of a molecule or a capped cluster in a triple-zeta basis, with MP2 in a quadruple-zeta one, in PySCF, 3 runs (16 atoms): 673 to 708 s each on 16 vCPUs (AMD EPYC, Intel Xeon)."]}